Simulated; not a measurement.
{"formula": "FeF2", "space_group": "Pbca", "property": "electric field gradients and quadrupole couplings", "method": {"name": "r²SCAN+U (U = 2.5 eV on Fe)", "program": "dft", "known_error": "In our tests on 74 crystals, none a known magnet or with a U, 83 quadrupole couplings lay typically 10% from the measured ones, but small ones can be far off, and in four salts with nearly degenerate d orbitals Fe's Mössbauer splittings were mostly 1.6 to 3 times too large."}, "notes": ["The gradients are for atoms at rest. Vzz is the tensor's principal value of largest size.", "The gradients are those of the magnetic state, whose order, uneven filling of the orbitals or slight distortion can give a site a gradient or an asymmetry that the structure's symmetry forbids. Where it makes a site's atoms differ, the largest is given.", "The remaining notes are on the crystal's structure and ground state.", "In our tests on five chlorides and bromides, the gap in r²SCAN with a U was up to 1.5 eV too narrow. We have tested no fluoride, whose gap may be several eV too narrow.", "r²SCAN+U can choose the wrong magnetic order, or give one to a crystal that really has none.", "With a U, an order of the d orbitals can distort a crystal far more than it really does."], "caution": "The crystal's structure or ground state is in some doubt; see the notes after the results.", "structure": {"cell": {"a": 5.074, "b": 5.201, "c": 5.132}, "sites": [["Fe", "4a", 0, 0, 0], ["F", "8c", 0.1676, 0.1555, 0.3479]], "relaxed_in": "r²SCAN+U (U = 2.5 eV on Fe)", "starting_structure": "a calculated one from the Alexandria database"}, "values": {"sites": {"Fe": {"Vzz_1e21_V_per_m2": 16.3, "asymmetry": 0.44}, "F": {"Vzz_1e21_V_per_m2": -6.68, "asymmetry": 0.24, "Vzz_axis": "at 90° to its shortest bond (to Fe)"}}}, "ground_state": {"method": "r²SCAN+U", "program": "dft", "energy_above_hull_meV_per_atom": 29, "magnetic_order": "antiferromagnetic"}, "notes_on_the_results": {"notes": ["By Löwdin's projections, F's p orbital along the axis of Vzz holds 1.97 electrons, and the two across it 1.89 each on average. These counts move charge from anions to cations, so they compare only between sites with like neighbours, and to about 0.03 electron. In our tests an imbalance of under 0.2 electron followed the gradient poorly.", "The remaining notes are on the crystal's structure and ground state.", "The crystal's relaxation began in space group Pa-3 with 12 atoms in the primitive cell, and didn't keep that symmetry.", "The crystal lies 29 meV per atom above another structure of this formula, a measured one (COD 9007536) in space group P4_2/mnm.", "The electrons with a U may settle in several states, and this is the lowest that a search found in this cell."]}, "run_times": {"this_property": ["r²SCAN+U single point with electric field gradients (12 atoms, 250 k-points, spin-polarised): 30 s on 16 vCPUs (Intel Xeon).", "r²SCAN+U single point (12 atoms, 250 k-points, spin-polarised): 25 s on 16 vCPUs (Intel Xeon).", "Together these used 15 vCPU-minutes."]}}